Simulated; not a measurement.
{"formula": "Ba3MgTa2O9", "space_group": "P-3m1", "property": "the electronic and static permittivities, Born charges and optical vibrations at Γ", "method": {"name": "the dielectric response, starting from the crystal as relaxed in RPBE", "program": "our DFT code", "run_in": "RPBE", "as_run": ["Our DFT code calculated the response to a field and the vibrations at Γ by perturbation theory in RPBE, for the relaxed crystal."], "by_quantity": ["birefringence: RPBE, of the electrons alone, at long wavelengths; in size", "refractive index: RPBE, of the electrons alone, at long wavelengths"], "in_general": "Perturbation theory gives the electronic permittivity and, except in most magnets, the Born charges. Where it can't take the ground state's functional, another stands in. Harmonic vibrations give the ions' part. Against measurements, r²SCAN's electronic permittivity was typically 5% off (HSE06's 2%), at worst 31% high or 66% low, and the top frequency 3%. Across 120 crystals, r²SCAN's static permittivity was typically 4% off below 20, and 21% above. Our DFT code gives the electrons' response and force constants. A repeat uses VASP. Our own scripts take slopes where runs give only forces or Berry phases, impose symmetry and sum rules, find the modes, and apply Gonze and Lee's formulas."}, "notes": ["Our DFT code calculated the response to a field and the vibrations at Γ by perturbation theory in RPBE, for the relaxed crystal."], "values": {"electronic_permittivity": 4.5, "static_permittivity": 42.9, "refractive_index": 2.121, "birefringence": 0.031, "lowest_optical_vibration_at_Γ_in_cm⁻¹": 86, "highest_vibration_at_Γ_without_the_longitudinal_shift_in_cm⁻¹": 758, "highest_vibration_at_Γ_with_the_longitudinal_shift_in_cm⁻¹": 761}, "structure": {"cell": {"a": 5.881, "c": 7.224}, "sites": [["Ba", "1a", 0, 0, 0], ["Ba", "2d", "1/3", "2/3", 0.3341], ["Mg", "1b", 0, 0, 0.5], ["Ta", "2d", "1/3", "2/3", 0.8228], ["O", "3e", 0.5, 0, 0], ["O", "6i", 0.1728, 0.8272, 0.6763]], "relaxed_in": "RPBE", "starting_structure": "a measured one from the Crystallography Open Database"}, "notes_on_the_results": {"notes": ["Electronic permittivity ε∞, with the ions held: 4.54 in the plane of a and b and 4.41 along c, with a mean of 4.50. Well below the gap and above the vibrations, the mean gives a refractive index of 2.121, and the birefringence is 0.031, with the lower index for a field along c.", "Born charges in e, as means over directions: Ba1 +2.76 (principal values +2.11, +3.08 and +3.08), Ba2 +2.82, Mg +2.83, Ta +6.28, O1 −2.88 (principal values −5.00, −1.85 and −1.79), O2 −2.52 (principal values −3.61, −1.99 and −1.98).", "Static permittivity, with the ions free and the cell held: 48.8 in the plane of a and b and 31.1 along c, with a mean of 42.9. Of the 38.4 that the ions add to the mean, 15.2 comes from the vibration at 173 cm⁻¹ (kinetic energy 68% O and 29% Ta), 10.2 from that at 110 cm⁻¹ (61% Ba, 23% O and 16% Ta) and 4.25 from that at 240 cm⁻¹ (49% O, 37% Mg and 13% Ta). The lowest vibration that adds 0.1 or more is at 86 cm⁻¹ (93% Ba), and adds 0.26. The polar vibrations' mean frequency, weighted by what each adds and taken over inverse squares, is 140 cm⁻¹.", "Optical vibrations at Γ, without the longitudinal shift, run from 86 to 758 cm⁻¹, and number 42. The lowest one's kinetic energy is 93% Ba, and the highest one's 100% O. With the field that a long polar wave brings, the highest frequency in any direction is 761 cm⁻¹."]}, "run_times": {"this_calculation": ["Our DFT code, RPBE DFPT Γ-point phonons, permittivity and Born charges with their ground state (15 atoms, 4×4×4 k-mesh, 4×4×4 k-mesh for the field's response in a reduced basis): 75 s on 16 vCPUs (AMD EPYC)."]}}